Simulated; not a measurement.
{"formula": "Tb10Mn13C18", "space_group": "I-43m", "property": "magnetic ground state among collinear orders", "method": {"name": "r²SCAN", "program": "our DFT code", "known_error": "On metals of V to Ni other than oxides and halides in our tests, it told rightly whether a magnet has a net moment or is an antiferromagnet in 82 of 96, made strong magnets' net moments 14% too large on average, and gave moments to 13 of 22 that have no magnetic order. Its competing phases and elements may have used any of our builds. Put on one zero, their energies agreed within 0.13 meV per atom in nine of ten, but about one magnetic run in fifty ended in another state."}, "notes": ["The moments are spins alone, and a site's is that within a sphere whose radius is about 0.4 of its atom's shortest bond.", "A label such as Mn1 counts that element's sites, in the structure's order.", "Moments that are too large can reverse the polarisation's sign, as they do in iron.", "Tb is calculated as trivalent, with its 4f electrons held in the core, so their moment and levels are left out. Its PAW file is pslibrary's, regenerated with an added f projector that was set by agreement with VASP.", "In our tests r²SCAN made most magnetic metals' net moments too large, a few by over half. A weak moment can be several times too large, and even a large one may not be real."], "caution": "Some of these results are doubtful; see the notes after them.", "structure": {"cell": {"a": 10.191}, "sites": [["Tb", "8c", 0.205, 0.205, 0.205], ["Tb", "12d", 0.25, 0.5, 0], ["Mn", "2a", 0, 0, 0], ["Mn", "24g", 0.0781, 0.0781, 0.7377], ["C", "12e", 0.4318, 0, 0], ["C", "24g", 0.2433, 0.2433, 0.4612]], "relaxed_in": "r²SCAN", "starting_structure": "a calculated one from the Materials Project"}, "values": {"magnetic_order_without_4f_moments": "ferrimagnetic", "kind_of_order_is_decided_in_this_method": false, "net_moment_without_4f_moments_μB_per_formula_unit": 5.03, "magnetisation_without_4f_moments_T": 0.11, "site_moments_without_4f_moments_μB": {"Mn1": 4.19, "Mn2": {"from": -1.61, "to": 1.77}, "C2": [0.12, -0.12, 0.01]}, "spin_polarisation_at_fermi_level_percent_without_4f_moments": -7, "list_of_orders": [{"order": "the ground state's order (spins opposed in all of the Mn2–Mn2 pairs at 2.25 Å, half at 2.65 Å, half of the Mn1–Mn2 pairs at 2.90 Å and half of the Mn2–Mn2 pairs at 5.03 Å)", "energy_meV_per_magnetic_atom": -141}, {"order": "spins opposed in all of the Mn2–Mn2 pairs at 2.25 Å, 2/3 at 2.65 Å, half of the Mn1–Mn2 pairs at 2.90 Å and 2/3 of the Mn2–Mn2 pairs at 5.03 Å", "energy_meV_per_magnetic_atom": -140}, {"order": "spins opposed in all of the Mn2–Mn2 pairs at 2.25 Å, 2/3 at 2.65 Å, half of the Mn1–Mn2 pairs at 2.90 Å and 1/3 of the Mn2–Mn2 pairs at 5.03 Å", "energy_meV_per_magnetic_atom": -135}, {"order": "parallel spins", "energy_meV_per_magnetic_atom": 0}]}, "ground_state": {"method": "r²SCAN", "program": "our DFT code", "energy_above_hull_meV_per_atom": 0}, "notes_on_the_results": {"notes": ["By their coarse meshes of k-points, the list's energies can be several meV off.", "The polarisation is averaged over about 0.1 eV, and is negative since it favours the minority spin.", "The magnetic order is undecided, since most of the net moment is that of Mn spins, alone or in chains or layers, on which the other spins' couplings largely cancel, and no order was obtained that differs only in that these alternate. The values are for the one that ends lowest. Spins are opposed in all of the Mn2–Mn2 pairs at 2.25 Å and in half at 2.65 Å.", "This is the lowest state found from 55 collinear starts. The list's distances and energies, per Mn, are from rougher runs with fewer k-points, on one structure close to the final one. With the two compared states relaxed and with the full k-points, this state lies 84 meV per Mn below the state whose large Mn spins are parallel. The list leaves out further states, from −130 up.", "In its magnetic order, a distortion shifts atoms by up to 0.06 Å, which is averaged out in the structure that is given."]}}